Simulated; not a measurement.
{"formula": "Cu3Sn4", "space_group": "C2/m", "property": "optical response and colour of a metal", "method": {"name": "r²SCAN", "program": "dft", "known_error": "In our tests on 21 metals, its reflectance near 633 nm missed the measured one by 4 percentage points in the median, but by 19 to 28 in copper, TiN and AuAl₂, and in an earlier test by 38 in VN."}, "notes": ["The spectrum is that of independent particles, without local fields or spin–orbit coupling. The free electrons' damping isn't calculated, but taken as 0.1 eV. The transitions between bands are smeared by 0.1 eV, and their lifetimes, which would smooth peaks and dips, are left out.", "A reflectance is a flat surface's at normal incidence, and the colour is that of its mirror reflection in daylight. They and ε are means over polarisations. The film is free-standing and has that mean ε, and the sunlight is AM1.5G. The sphere is far smaller than the wavelength, and a value for a range is a mean over photon energy.", "r²SCAN puts the filled d bands of Cu too high, so any transitions from them begin too low, in a true metal by some tenths of an eV.", "The lowest plasmon is taken as the first energy at which ε₁ rises through zero with an ε₂ under 2, or under 5 if that zero is sharp. The strongest peak of energy loss can lie far higher. Over 8 eV ε₁ often grazes zero, so the plasmon can be many eV wide, and another zero could have counted. Its energy hasn't been tested against measurement.", "The remaining notes are on the crystal's structure and ground state.", "r²SCAN puts grey tin, the reference for Sn, about 0.1 eV per atom too far below white tin, the metal (against the real difference in Mehl et al., arXiv:2010.07168). So a metal's formation energy can be about 0.1 eV too high for each Sn atom, as our fit to measured intermetallics also finds, with a wide scatter. That changes its energy above the hull only where elemental Sn is a competing phase."], "values": {"unscreened_plasma_energy_of_free_electrons_eV": 7.0, "least_unscreened_plasma_energy_over_polarisations_eV": 6.56, "polarisation_of_plasmon_and_onset": "in the direction in which the crystal conducts best", "lowest_plasmon_eV": 13.86, "interband_onset_eV": null, "reflectance_percent": {"450 nm": 71, "550 nm": 77, "633 nm": 78, "650 nm": 78}, "permittivity_at_633_nm": {"ε1": -25, "ε2": 24}, "interband_ε2": {"0.5 eV": 110, "0.75 eV": 84, "1 eV": 68, "1.25 eV": 55, "1.5 eV": 36, "2 eV": 23, "3 eV": 11, "5 eV": 5.1}, "plasmonic_quality_−ε1/ε2_at_633_nm": 1.0, "colour_CIELAB": {"L*": 90, "a*": -1, "b*": 4, "C*": 4}, "sunlight_absorbed_by_an_opaque_piece_percent": 21, "daylight_through_a_10_nm_film_percent": 16, "width_of_hyperbolic_range_eV": 0.0, "absorption_of_a_small_sphere_in_water_um2_per_um3": {"400 to 700 nm": 10, "700 to 1350 nm": 2.1}, "mean_interband_ε2_from_800_to_2500_nm": 68}, "structure": {"cell": {"a": 12.5, "b": 4.225, "c": 5.472, "beta": 107.55}, "sites": [["Cu", "2a", 0, 0, 0], ["Cu", "4i", 0.2135, 0, 0.3467], ["Sn", "4i", 0.1742, 0, 0.8187], ["Sn", "4i", 0.4345, 0, 0.6866]], "relaxed_in": "r²SCAN", "starting_structure": "a calculated one from the Alexandria database"}, "ground_state": {"method": "r²SCAN", "program": "dft", "energy_above_hull_meV_per_atom": 78, "magnetic_order": "none"}, "notes_on_the_results": {"notes": ["The free electrons' plasma energy is 7.00 eV (7.6 at 3° from c, 6.8 along b and 6.6 nearly perpendicular to the bc plane). The plasmon is given for light polarised in the direction in which the crystal conducts best. With the transitions between bands, the lowest plasmon lies at 13.86 eV, where that polarisation's ε₁ rises through zero and ε₂, with the free electrons' part, is 0.45.", "For light polarised in the direction in which the crystal conducts best, the ε₂ of the transitions between bands is already over 1 at 0.3 eV, the lowest energy that is looked at, so no onset is given. A clear window, in which it stays under 1 just above the plasmon, is looked for only where the plasmon lies under 5 eV.", "At 633 nm, depending on the polarisation, the reflectance runs from 75 to 82%, a contrast of 7 points.", "The absorption of a small sphere of it in water has no strong, clear peak between 0.5 and 5 eV, but rises to 85 μm² per μm³ by 5 eV. The sphere's plasmon needs ε₁ near −3.5 and a small ε₂."]}, "run_times": {"this_property": ["r²SCAN single point with independent-particle optics (7 atoms, 420 k-points, 210-point k-mesh for the optics, 99 bands, k·p interpolation between the k-points): 1.9 min on 4 vCPUs (AMD EPYC)."]}}